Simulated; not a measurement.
{"formula": "LiCu2Si", "space_group": "Fm-3m", "property": "relaxed structure and formation energy", "method": {"name": "r²SCAN", "program": "dft", "known_error": "On alloys and other crystals with few anions or none in our tests, it missed measured formation enthalpies by 0.05 eV per atom and volumes by 1.5% on average. Its competing phases and elements may have used one too. Put on one zero, their energies agreed within 0.13 meV per atom in nine of ten, but about one magnetic run in fifty ended in another state."}, "notes": ["A learned potential took the relaxation's first steps, and DFT finished it. No distortion of lower symmetry was looked for, except any that an order of spins or orbitals brings, so the crystal may be unstable against one.", "The hull is built from a list of measured and predicted phases of these elements, in the same method. Most of those were relaxed by a learned potential and then loosely by DFT, which in a few left the potential's cell as it was.", "In our tests the cohesive energies of 22 transition metals missed by 0.4 eV per atom on average, and a compound carries its elements' errors in proportion.", "The states at the Fermi level are averaged over about 0.1 eV.", "The formation energy is relative to bcc Li, fcc Cu and diamond Si."], "caution": "Some of these results are doubtful; see the notes after them.", "values": {"formation_energy_eV_per_atom": -0.213, "energy_above_hull_meV_per_atom": 10, "cohesive_energy_eV_per_atom": 3.72, "band_gap_eV": 0.0, "states_at_fermi_level_per_eV_per_atom": 0.22, "unenhanced_sommerfeld_coefficient_mJ_per_K2_per_mol_of_atoms": 0.51, "density_g_per_cm3": 5.81, "volume_Å3_per_atom": 11.58, "magnetic_order": "none", "dimensions_of_bonding": 3, "is_polar": false, "nearest_neighbours_Å": {"Cu–Si": 2.47, "Li–Cu": 2.47}, "neighbours": {"Li": "8 Cu at 2.47 Å and 6 Si at 2.85 Å", "Cu": "4 Li at 2.47 Å, 4 Si at 2.47 Å and 6 Cu at 2.85 Å", "Si": "8 Cu at 2.47 Å and 6 Li at 2.85 Å"}, "lowest_mixture_of_other_formulas": [{"formula": "Li6Cu16Si7", "space_group": "Fm-3m", "share_of_atoms": 0.837, "formation_energy_eV_per_atom": -0.215, "structure_is_by_analogy": true}, {"formula": "Li2CuSi", "space_group": "F-43m", "share_of_atoms": 0.115, "formation_energy_eV_per_atom": -0.282, "structure_is_by_analogy": true}, {"formula": "Li2CuSi2", "space_group": "I4_1/amd", "share_of_atoms": 0.048, "formation_energy_eV_per_atom": -0.226, "structure_is_by_analogy": true}], "energy_above_that_mixture_meV_per_atom": 10}, "measured": ["Measured at an unlisted temperature: a = 5.776 Å (Schuster et al., Zeitschrift für anorganische und allgemeine Chemie 370, 160, 1969; COD 1528040). The relaxed volume is 3.9% smaller.", "Measured: volume 12.04 Å³/atom (diffraction)."], "structure": {"cell": {"a": 5.701}, "sites": [["Li", "4a", 0, 0, 0], ["Cu", "8c", 0.25, 0.25, 0.25], ["Si", "4b", 0.5, 0.5, 0.5]], "relaxed_in": "r²SCAN", "before_relaxation": {"source": "a measured one from the Crystallography Open Database", "space_group": "Fm-3m", "cell": {"a": 5.776}, "sites": [["Li", "4a", 0, 0, 0], ["Cu", "8c", 0.25, 0.25, 0.25], ["Si", "4b", 0.5, 0.5, 0.5]]}}, "notes_on_the_results": {"notes": ["Learned potentials relaxed some other structures of this formula and put them higher, and DFT didn't calculate them, so one may still be lower. The nearest is in space group P6_3/mmc, and is estimated to lie about 45 meV per atom higher.", "The relaxed crystal is itself among the listed phases, one from the Materials Project, and the Materials Project or the COD lists a sample in its space group.", "No lower state came from starting with parallel spins."]}, "run_times": {"relaxation_and_ground_state": ["r²SCAN single point, 4 runs (4 atoms): from 3 s (6×6×6 k-mesh, spin-polarised) to 5 s (9×9×9 k-mesh, light settings) on 4 vCPUs, summing to 17 s.", "r²SCAN relaxation, 2 runs (4 atoms, 5 steps): 6 s (9×9×9 k-mesh) and 6 s (17×17×17 k-mesh) on 4 vCPUs.", "r²SCAN single point with band energies (4 atoms, 1,024 k-points, bands at 145 k-points): 8 s on 4 vCPUs (Intel Xeon Platinum 8488C).", "Together these used 2.5 vCPU-minutes."]}}